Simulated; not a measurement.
{"material": "amorphous Ta₀.₉Sr₀.₁O₂.₃₅ on Si", "family": "amorphous insulators on silicon, germanium and other cubic channels", "design": {"channel": "Si", "host": "Ta", "guest": "Sr", "share": 0.1, "nitrogen": 0}, "what": "one cell of amorphous Ta₀.₉Sr₀.₁O₂.₃₅", "formula": "Sr3Ta26O68", "method": "Quenched from the melt with the learned potential PET-MAD, which also gave the vibrations, and relaxed with its cell in r²SCAN (our DFT code). The gap with vibrations is from one snapshot, so its difference from the gap at rest is noisy. A gap is at Γ. It passes over one filled level for every 20 anions, and up to as many empty ones that are spread over fewer than ten atoms. The optical permittivity is from r²SCAN in VASP.", "check_against_measurements": {"summary": "This method failed its check, against internal photoemission from one group on 12 channels and photoemission from seven groups on silicon. Between channels, a change in the insulator's conduction edge over the channel's valence edge was 0.68 eV off (root mean square), where 0.5 was allowed and predicting no change gives 0.70. A change of insulator was 0.69 eV off for electrons, against 0.64, and 0.87 for holes, against 0.92. Without silica, both were about twice as far off as predicting no change. Against internal photoemission, the conduction edges of insulators other than silica lay 0.5 eV too low on silicon, on average, and 0.5 eV too high on germanium. Barriers for holes were 0.7 eV too high on average, and Al₂O₃'s and HfO₂'s on silicon 0.9 to 2.3 eV too high. Nine of the alloy channels weren't compared, SiGe among them. The channel's gap, which the barrier for electrons subtracts, is unchecked, as are the density, the permittivity and the bonds.", "properties": {}}, "caveats": ["By our own rule, a cell is partly crystallised if its cations' strongest Bragg peak is over half a perfect crystal's. Glassy ones have 0.15 to 0.4 of it, and some lie between.", "The hybrid's gaps of these glasses can miss those of real films by about 2 eV either way. Silica's is 9.9 eV against a measured 8.9 (Afanas'ev and Stesmans, 2000)."], "quench_ps": 14.4, "partly_crystallised": false, "density_g_cm3": 7.219, "optical_permittivity_zz": 4.231, "gap_ev": {"r2scan": 4.007, "hse06": 5.076, "dielectric_dependent_pbe0": 5.716, "dielectric_dependent_pbe0_with_vibrations": 5.606}, "cations": {"Sr": {"anions_around": 6.667, "median_bond_angstrom": 2.665}, "Ta": {"anions_around": 5.577, "median_bond_angstrom": 1.942}}, "largest_force_left_ev_angstrom": 0.057, "structure_from_learned_potential": {"lattice_angstrom": [[11.207, 0.0, 0.0], [0.0, 11.207, 0.0], [0.0, 0.0, 11.207]], "sites_fractional": [["O", 0.4445, 0.8418, 0.9971], ["O", 0.6915, 0.0645, 0.0971], ["O", 0.921, 0.2036, 0.7098], ["O", 0.6936, 0.1581, 0.7272], ["Ta", 0.7809, 0.2634, 0.6094], ["O", 0.0987, 0.9119, 0.7435], ["O", 0.9628, 0.6275, 0.0935], ["Ta", 0.1936, 0.02, 0.6657], ["Ta", 0.8381, 0.7992, 0.5841], ["O", 0.91, 0.9065, 0.1807], ["O", 0.1717, 0.5458, 0.1682], ["Ta", 0.1429, 0.1086, 0.3971], ["O", 0.8982, 0.2785, 0.4855], ["O", 0.5692, 0.6268, 0.9507], ["O", 0.2913, 0.4389, 0.5951], ["Sr", 0.5637, 0.4965, 0.3788], ["O", 0.9259, 0.0981, 0.041], ["O", 0.6643, 0.613, 0.221], ["Ta", 0.8994, 0.9164, 0.0131], ["O", 0.9606, 0.4218, 0.1673], ["O", 0.0726, 0.415, 0.6775], ["O", 0.9923, 0.3654, 0.9285], ["Ta", 0.7987, 0.1873, 0.0961], ["O", 0.3554, 0.6105, 0.0423], ["Ta", 0.3404, 0.149, 0.883], ["Ta", 0.9439, 0.3539, 0.3445], ["O", 0.7369, 0.6187, 0.7958], ["O", 0.7594, 0.6426, 0.5616], ["Ta", 0.6936, 0.5191, 0.6581], ["O", 0.2485, 0.0963, 0.0028], ["O", 0.4996, 0.757, 0.7799], ["O", 0.6171, 0.8645, 0.1763], ["O", 0.2485, 0.9342, 0.5416], ["Sr", 0.4316, 0.8038, 0.5654], ["Ta", 0.0593, 0.494, 0.0311], ["Ta", 0.078, 0.7446, 0.804], ["O", 0.0236, 0.9897, 0.3804], ["O", 0.4681, 0.2793, 0.6062], ["Ta", 0.3902, 0.6898, 0.8968], ["O", 0.5597, 0.7261, 0.4051], ["O", 0.1349, 0.6533, 0.67], ["Ta", 0.4225, 0.4168, 0.7067], ["Ta", 0.0369, 0.2922, 0.7827], ["Ta", 0.3671, 0.15, 0.2483], ["Ta", 0.9608, 0.8372, 0.3345], ["O", 0.6973, 0.8297, 0.7031], ["O", 0.0952, 0.7557, 0.2782], ["O", 0.2104, 0.4132, 0.0035], ["O", 0.4372, 0.023, 0.1641], ["O", 0.8384, 0.2381, 0.248], ["O", 0.7618, 0.5182, 0.0348], ["O", 0.3301, 0.2886, 0.1693], ["O", 0.0376, 0.8447, 0.965], ["O", 0.9264, 0.7549, 0.7281], ["O", 0.4864, 0.1062, 0.9537], ["Ta", 0.239, 0.6519, 0.2946], ["Ta", 0.627, 0.4483, 0.965], ["O", 0.8064, 0.4012, 0.7146], ["O", 0.2448, 0.636, 0.4627], ["Ta", 0.1512, 0.5233, 0.5635], ["O", 0.5869, 0.4275, 0.7996], ["O", 0.8152, 0.4665, 0.3295], ["O", 0.7804, 0.7986, 0.9792], ["O", 0.7141, 0.2994, 0.9994], ["O", 0.3183, 0.1605, 0.4186], ["O", 0.3387, 0.036, 0.7559], ["O", 0.1208, 0.1371, 0.5643], ["O", 0.7817, 0.8545, 0.413], ["O", 0.8615, 0.9955, 0.8588], ["O", 0.85, 0.7049, 0.2778], ["O", 0.5259, 0.5348, 0.6125], ["O", 0.3314, 0.7709, 0.2492], ["O", 0.3628, 0.5171, 0.2758], ["O", 0.6309, 0.9376, 0.8834], ["O", 0.2233, 0.0487, 0.2548], ["O", 0.165, 0.1868, 0.793], ["Ta", 0.6742, 0.7667, 0.2974], ["Ta", 0.5118, 0.1594, 0.493], ["O", 0.4985, 0.4211, 0.0641], ["O", 0.0696, 0.6018, 0.8991], ["O", 0.6777, 0.172, 0.5026], ["Ta", 0.3312, 0.4587, 0.1163], ["O", 0.8367, 0.9697, 0.6165], ["Ta", 0.6572, 0.7487, 0.8615], ["Ta", 0.7389, 0.0004, 0.7534], ["O", 0.3728, 0.3119, 0.8318], ["Sr", 0.2354, 0.8978, 0.0916], ["O", 0.5147, 0.1987, 0.3234], ["O", 0.4987, 0.0058, 0.5354], ["O", 0.247, 0.77, 0.8654], ["O", 0.9796, 0.772, 0.4945], ["Ta", 0.836, 0.5605, 0.1821], ["O", 0.0811, 0.243, 0.3252], ["O", 0.0553, 0.4692, 0.4317], ["O", 0.6896, 0.395, 0.535], ["Ta", 0.5468, 0.9663, 0.0451], ["O", 0.3657, 0.5532, 0.7997]]}, "structure_after_r2scan": {"lattice_angstrom": [[11.473, 0.129, -0.528], [0.129, 11.117, 0.042], [-0.528, 0.042, 10.946]], "sites_fractional": [["O", 0.4318, 0.8532, 0.9889], ["O", 0.7055, 0.0455, 0.087], ["O", 0.9227, 0.2035, 0.7185], ["O", 0.6941, 0.1764, 0.7218], ["Ta", 0.7839, 0.2669, 0.604], ["O", 0.088, 0.9162, 0.7318], ["O", 0.9592, 0.6222, 0.0974], ["Ta", 0.1892, 0.0252, 0.6808], ["Ta", 0.8234, 0.8144, 0.5768], ["O", 0.9065, 0.9006, 0.1732], ["O", 0.1777, 0.5558, 0.1687], ["Ta", 0.1703, 0.0816, 0.4089], ["O", 0.903, 0.276, 0.4906], ["O", 0.5658, 0.6305, 0.947], ["O", 0.2874, 0.4241, 0.5922], ["Sr", 0.581, 0.425, 0.3197], ["O", 0.9263, 0.0961, 0.0237], ["O", 0.6684, 0.5965, 0.2183], ["Ta", 0.8924, 0.916, 0.9991], ["O", 0.976, 0.4154, 0.1767], ["O", 0.0815, 0.4089, 0.689], ["O", 0.9914, 0.3633, 0.9354], ["Ta", 0.8038, 0.1733, 0.0931], ["O", 0.3587, 0.6232, 0.0407], ["Ta", 0.3452, 0.1653, 0.8941], ["Ta", 0.959, 0.33, 0.3457], ["O", 0.7257, 0.6135, 0.7891], ["O", 0.7593, 0.6497, 0.5437], ["Ta", 0.697, 0.5286, 0.6365], ["O", 0.2898, 0.1373, 0.0456], ["O", 0.4845, 0.7618, 0.7703], ["O", 0.6218, 0.8462, 0.1568], ["O", 0.2466, 0.954, 0.542], ["Sr", 0.4385, 0.8148, 0.5489], ["Ta", 0.0569, 0.4962, 0.038], ["Ta", 0.0673, 0.7458, 0.8016], ["O", 0.0453, 0.979, 0.3729], ["O", 0.4804, 0.2899, 0.5946], ["Ta", 0.3867, 0.6993, 0.8901], ["O", 0.5607, 0.7456, 0.3946], ["O", 0.1126, 0.6494, 0.6692], ["Ta", 0.4289, 0.4266, 0.7011], ["Ta", 0.0396, 0.2902, 0.794], ["Ta", 0.3642, 0.15, 0.2318], ["Ta", 0.9598, 0.8323, 0.3344], ["O", 0.6802, 0.8231, 0.6885], ["O", 0.0855, 0.7373, 0.2968], ["O", 0.2105, 0.4212, 0.0018], ["O", 0.4582, 0.024, 0.1694], ["O", 0.8633, 0.2081, 0.2505], ["O", 0.7643, 0.5162, 0.0288], ["O", 0.3315, 0.3139, 0.1994], ["O", 0.033, 0.8503, 0.9581], ["O", 0.912, 0.7656, 0.7296], ["O", 0.496, 0.1195, 0.9562], ["Ta", 0.2419, 0.6534, 0.3119], ["Ta", 0.618, 0.4528, 0.9771], ["O", 0.8088, 0.4086, 0.7074], ["O", 0.2448, 0.6328, 0.4825], ["Ta", 0.1482, 0.5164, 0.5706], ["O", 0.5821, 0.4152, 0.8139], ["O", 0.8174, 0.4357, 0.313], ["O", 0.7772, 0.7929, 0.9676], ["O", 0.7047, 0.2991, 0.0255], ["O", 0.3472, 0.1303, 0.4201], ["O", 0.334, 0.0334, 0.7823], ["O", 0.1305, 0.1467, 0.5704], ["O", 0.7791, 0.8609, 0.3958], ["O", 0.8204, 0.9894, 0.8483], ["O", 0.8522, 0.6921, 0.2872], ["O", 0.5275, 0.539, 0.616], ["O", 0.3133, 0.7888, 0.28], ["O", 0.3724, 0.537, 0.2841], ["O", 0.6077, 0.9349, 0.8715], ["O", 0.2281, 0.0488, 0.2483], ["O", 0.1635, 0.1734, 0.8171], ["Ta", 0.6741, 0.7531, 0.2931], ["Ta", 0.5165, 0.1613, 0.4985], ["O", 0.4966, 0.4269, 0.0796], ["O", 0.0608, 0.6068, 0.9028], ["O", 0.6784, 0.1796, 0.4868], ["Ta", 0.3317, 0.4723, 0.1199], ["O", 0.799, 0.9808, 0.6092], ["Ta", 0.6503, 0.7473, 0.8494], ["Ta", 0.6905, 0.0076, 0.7325], ["O", 0.3752, 0.3131, 0.822], ["Sr", 0.2423, 0.8985, 0.0856], ["O", 0.5106, 0.2051, 0.3218], ["O", 0.5381, 0.018, 0.5944], ["O", 0.2379, 0.7717, 0.8592], ["O", 0.9693, 0.7955, 0.5076], ["Ta", 0.841, 0.5504, 0.1857], ["O", 0.0983, 0.2291, 0.3457], ["O", 0.0524, 0.4657, 0.4342], ["O", 0.6879, 0.4006, 0.517], ["Ta", 0.5484, 0.9655, 0.0407], ["O", 0.3651, 0.5576, 0.7896]]}, "run_times": ["r²SCAN and HSE06 on the channel's crystal in our DFT code (8 atoms): 26 s on 16 vCPUs (Intel Xeon).", "melt, quench and vibrations of the glass with PET-MAD, 6 runs (97 atoms): 2,061 to 2,220 s each on 4 vCPUs (AMD EPYC).", "r²SCAN relaxation of the glass in our DFT code, 6 runs (97 atoms): 237 to 556 s each on 16 vCPUs (AMD EPYC, Intel Xeon).", "levels of the glass in our DFT code, once with HSE06 and twice with dielectric-dependent PBE0, 6 runs (97 atoms): 220 to 418 s each on 16 vCPUs (AMD EPYC, Intel Xeon).", "melt and quench of the insulator on the channel with PET-MAD, 10 runs (208 atoms): 887 to 1,554 s each on 16 vCPUs (AMD EPYC).", "r²SCAN relaxation of the stack in our DFT code, 10 runs (208 atoms): 85 to 302 s each on 16 vCPUs (AMD EPYC)."]}